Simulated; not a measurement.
{"formula": "Sr2SnS3F2", "space_group": "Pnma", "property": "an insulator's quasiparticle gap, with spin–orbit coupling", "method": {"name": "G₀W₀ with spin–orbit coupling, starting from the crystal as relaxed in r²SCAN", "program": "dft", "run_in": "G₀W₀ with spin–orbit coupling", "as_run": ["G₀W₀ from r²SCAN, by the DFT code, on the structure that r²SCAN relaxed in the DFT code, with the screening's full dependence on frequency and without phonons. Each band edge is then moved as spin–orbit coupling moves it in r²SCAN."], "by_quantity": ["band gap, least direct gap: G₀W₀ from r²SCAN, plus r²SCAN's shift by spin–orbit coupling"], "in_general": "One step of many-body perturbation theory corrects the band edges, usually r²SCAN's. With elements beyond Ni, each then moves as spin–orbit coupling moves it in r²SCAN. Excitons and phonons are left out. On 23 heavy-atom crystals it missed measured gaps by 0.2 eV on average and 0.9 at worst, mostly too wide. Beyond those, CsF's was 0.8 too narrow. Copper's filled d levels make gaps about 1 eV too narrow, probably partly because our basis is incomplete. The DFT code calculates the quasiparticle levels, and r²SCAN's with and without the coupling. Our own scripts extrapolate the first in plane waves and k-points, interpolate them onto the crystal's denser bands, and add the coupling's effect.", "caveats": ["No parameter was fitted to measurement, but r²SCAN is G₀W₀'s usual start here because it came nearest to measured gaps in tests, which may have included this crystal."]}, "notes": ["G₀W₀ from r²SCAN, by the DFT code, on the structure that r²SCAN relaxed in the DFT code, with the screening's full dependence on frequency and without phonons. Each band edge is then moved as spin–orbit coupling moves it in r²SCAN."], "values": {"band_gap_by_G₀W₀_plus_r²SCAN's_shift_by_spin–orbit_coupling_in_eV": 3.92, "least_direct_gap_by_G₀W₀_plus_r²SCAN's_shift_by_spin–orbit_coupling_in_eV": 3.92, "excess_of_the_least_direct_gap_over_the_band_gap_by_G₀W₀_plus_r²SCAN's_shift_by_spin–orbit_coupling_in_eV": 0}, "structure": {"cell": {"a": 5.967, "b": 18.898, "c": 5.975}, "sites": [["Sr", "8d", 0.2469, 0.073, -0.0024], ["Sn", "4c", 0.343, 0.25, 0.5727], ["S", "4c", 0.2511, 0.25, -0.0238], ["S", "8d", 0.2571, 0.6326, -0.0137], ["F", "8d", 0.0008, 0.4997, 0.2525]], "relaxed_in": "r²SCAN", "starting_structure": "a measured one from the Crystallography Open Database"}, "notes_on_the_results": {"notes": ["Band gap in G₀W₀, with spin–orbit coupling: 3.92 eV, direct, at Γ. Without the coupling the band gap is 3.94 eV. The steps and the error that follow are of that gap.", "In r²SCAN, G₀W₀'s two edge states lie 2.53 eV apart. With bare exact exchange in place of r²SCAN's exchange and correlation they would lie 9.5 eV apart, so screening takes back 5.5 eV. The quasiparticles' weights Z are 0.77 at the top and 0.80 at the bottom.", "Convergence: 9 k-points, with the screening and the empty bands cut off at 100 eV, give an unconverged 3.90 eV. Extrapolating the mesh, from 4 and 9 points, changes that by −0.02 eV. Extrapolating the basis, by runs with harder PAW files and cutoffs of up to 260 eV on a coarser mesh, and by a remainder that is fitted to higher cutoffs in small cells, changes it by +0.05 eV. The numerical error is about ±0.06 eV, mostly from the basis."], "on_the_method": {"caveats": ["The numerical error is about ±0.06 eV, mostly from the basis."], "uncertainty_of_the_calculation": {"band gap": "0.06 eV"}}}, "run_times": {"this_calculation": ["G₀W₀@r²SCAN quasiparticle energies with their ground state, 3 runs (32 atoms): from 28 s (4 k-points, 1,662 bands, 100 eV screening cutoff) to 39 s (9 k-points, 1,662 bands, 100 eV screening cutoff) on 16 vCPUs (AMD EPYC), summing to 99 s.", "G₀W₀@r²SCAN quasiparticle energies with their ground state (32 atoms, 2 k-points, 1,662 bands, 100 eV screening cutoff): 51 s on 4 vCPUs (AMD EPYC).", "G₀W₀@r²SCAN quasiparticle energies with their ground state, 2 runs (32 atoms, 2 k-points): 42 s (3,391 bands, 165 eV screening cutoff) and 3.8 min (6,562 bands, 260 eV screening cutoff) on 60 vCPUs (AMD EPYC).", "r²SCAN single point with band energies (32 atoms, 16 k-points, bands at 4 k-points): 23 s on 4 vCPUs (AMD EPYC).", "r²SCAN+SOC single point with band energies (32 atoms, 16 k-points, with a search for the band edges over many further k-points): 39 s on 16 vCPUs (AMD EPYC).", "Together these used 5.2 vCPU-hours."]}}